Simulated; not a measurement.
{"formula": "YNi2Ga5", "space_group": "Immm", "property": "orbital make-up of the electronic states", "method": {"name": "r²SCAN, with Löwdin's projections of the states", "program": "our DFT code", "known_error": "In our tests on 61 crystals, our DFT code and VASP agreed within 0.05 eV on a centre and 1 point on a share nine times in ten, but another choice of orbitals often changes a share by 10 to 60% of itself, and typically moves a centre by 0.1 eV, or by 0.3 for an early metal's d and 0.7 for a metal's p."}, "notes": ["Our DFT code projects the states on free atoms' orbitals, made orthogonal by Löwdin's method, and our own script averages over energy, so counts and shares are approximate.", "A shell's centre is the mean energy of the middle 80% of its filled states, over all its element's atoms, and its marks are the means around their 10% and 90% points. Its count includes its share of the bonds, so a formally empty shell has one too.", "Energies are from the Fermi level, and states are counted down to −12 eV, or −17 for Y 4d, Ga 4s and Ga 4p. A shell may have gaps between its marks, so its centre is a mean and needn't be a level. Weight in a distant band can pull a mark far out, and the centre too.", "Densities of states are of both spins, and are converged to about 5%, except beside narrow peaks and in dips. Those at the Fermi level are averaged over about 0.1 eV, so beside a steep edge they take in its tail.", "The rest of the states lies in shells that aren't named, such as most elements' outer s, or in no orbital, as between the atoms. Most metals' empty p shells aren't projected on, so their neighbours' counts and shares take in part of that weight.", "The d shell of Y is wide enough to take in part of the neighbours' states, so its weight in the filled states and at the Fermi level can be too high."], "structure": {"cell": {"a": 3.882, "b": 6.962, "c": 9.447}, "sites": [["Y", "2a", 0, 0, 0], ["Ni", "4j", 0.5, 0, 0.2577], ["Ga", "2d", 0.5, 0, 0.5], ["Ga", "8l", 0, 0.1928, 0.3459]], "relaxed_in": "r²SCAN", "starting_structure": "a calculated one from the Alexandria database"}, "values": {"filled_shells": {"Y 4d": {"electrons_per_atom": 2.0, "centre_eV": -2.72, "lower_mark_eV": -7.1, "upper_mark_eV": -0.6}, "Ni 3d": {"electrons_per_atom": 8.9, "centre_eV": -2.38, "lower_mark_eV": -3.7, "upper_mark_eV": -1.2}, "Ga 4s": {"electrons_per_atom": 1.1, "centre_eV": -6.98, "lower_mark_eV": -10.7, "upper_mark_eV": -2.8}, "Ga 4p": {"electrons_per_atom": 2.2, "centre_eV": -4.11, "lower_mark_eV": -9.0, "upper_mark_eV": -1.0}}, "states_at_the_fermi_level_per_eV_per_atom": 0.28, "mean_states_per_eV_per_atom_in_ranges_from_the_fermi_level": {"−1.5 to 0 eV": 0.46, "−0.3 to 0 eV": 0.28, "0 to 0.3 eV": 0.3, "0 to 1.5 eV": 0.28}, "shares_at_the_fermi_level_percent": {"Ga 4p": 41, "Ni 3d": 28, "Y 4d": 18, "Ga 4s": 8, "the rest": 6}, "states_at_the_fermi_level_per_eV_per_atom_of_its_element": {"Y 4d": 0.4, "Ni 3d": 0.32, "Ga 4s": 0.035, "Ga 4p": 0.18}}, "ground_state": {"method": "r²SCAN", "program": "our DFT code", "energy_above_hull_meV_per_atom": 49, "magnetic_order": "none"}, "notes_on_the_results": {"notes": ["Within 1.5 eV of the Fermi level the density of states, per eV and atom and averaged over about 0.1 eV, is highest (0.86) at the lower end of that range. Within 1.5 eV of the Fermi level it is lowest (0.24) at +1.05 eV."]}, "run_times": {"this_property": ["Our DFT code, r²SCAN single point with density of states (8 atoms, 11×11×11 k-mesh, 19×19×19 k-mesh for the density of states): 43 s on 16 vCPUs (AMD EPYC)."]}}